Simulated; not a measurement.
{"formula": "VCoNiRh", "space_group": "Pmmm", "property": "surface energy and work function", "of": {"face": "(1 1 1)", "termination": "VCoNiRh, with VCoNiRh at 2.09 Å beneath it as cut"}, "method": {"name": "r²SCAN on a slab", "program": "dft", "known_error": "In our r²SCAN tests on four faces of Fe and Ni, work functions were 0.25 to 1.0 eV too low, and Fe's mean surface energy matched measurement; other magnets' are untested."}, "notes": ["The slab was started in the crystal's magnetic order, and no other was tried at the face.", "The surface stress is rough: in our test on one face of a metal, it went from 0.8 to 1.9 N/m with the mesh and the thickness.", "The moments are sizes, for each element's outermost atoms, however deep those lie. Each is within a sphere whose radius is about 0.4 of its atom's shortest bond, so a change in that bond at the face changes the value by that alone.", "The cut breaks 8.8 Co–Ni (2.55 Å), 8.8 Co–Rh (2.58 Å), 8.8 Ni–Rh (2.56 Å), 8.8 V–Co (2.56 Å), 8.8 V–Ni (2.58 Å) and 8.8 V–Rh (2.55 Å) bonds per nm², for the two new faces together.", "The slab is bare and stoichiometric. A learned potential (PET-OMat) chose its cut and starting positions, from which r²SCAN relaxed it. A reconstruction may have been missed, and no other thickness was tried.", "The remaining notes are on the crystal's structure and ground state.", "r²SCAN puts the magnetic metals Cr, Fe and Co too low in energy beside many of their compounds, so one that has been made can seem unstable, most of all where that element is among its competing phases.", "r²SCAN can give a metal moments that are too large, or that the real one lacks, and can choose the wrong order."], "values": {"surface_energy_J_per_m2": 2.32, "work_function_eV": 4.98, "tensile_surface_stress_averaged_over_directions_N_per_m": 1.7, "outer_atoms_move_out_from_slab_middle_A": {"Rh": -0.02, "Co": -0.04, "Ni": -0.04, "V": -0.06}, "moment_within_spheres_of_topmost_atoms_μB": {"Rh": 0.43, "Co": 1.84, "Ni": 0.5, "V": 1.61}, "their_moment_within_spheres_in_the_crystal_μB": {"Rh": 0.31, "Co": 1.56, "Ni": 0.31, "V": 1.03}}, "structure": {"cell": {"a": 3.582, "b": 3.634, "c": 3.665}, "sites": [["V", "1a", 0, 0, 0], ["Co", "1d", 0.5, 0, 0.5], ["Ni", "1g", 0, 0.5, 0.5], ["Rh", "1f", 0.5, 0.5, 0]], "relaxed_in": "r²SCAN", "starting_structure": "a calculated one from the Alexandria database", "slab": {"atoms": 20, "thickness_A": 10.5, "surface_cell": {"a": 5.1, "b": 5.12, "gamma": 60.6}}}, "ground_state": {"method": "r²SCAN", "program": "dft", "energy_above_hull_meV_per_atom": 13, "magnetic_order": "ferrimagnetic"}, "run_times": {"this_property": ["The learned potential PET-OMat, first guess at the structure, which DFT may not use (4 atoms): 11 s on 4 vCPUs (AMD EPYC).", "The learned potential PET-OMat, screening and relaxations of candidate slabs, 3 runs (at most 96 atoms): from 17 s (1 face) to 60 s (12 faces) on 16 vCPUs, summing to 1.8 min.", "r²SCAN relaxation in a fixed cell, 3 runs (spin-polarised, cell with vacuum, 5 steps): from 66 s (12 atoms, 110 k-points) to 1.7 min (20 atoms, 64 k-points) on 16 vCPUs (Intel Xeon), summing to 4.0 min.", "r²SCAN single point, 6 runs (spin-polarised): from 19 s (4 atoms, 4,320 k-points) to 2.0 min (20 atoms, 121 k-points, cell with vacuum) on 16 vCPUs (Intel Xeon), summing to 6.0 min.", "Together these used 3.1 vCPU-hours.", "These runs were for 3 cuts of its faces together."]}}